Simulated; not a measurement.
{"formula": "Ag3AsO4", "space_group": "C2/c", "property": "spin–orbit splittings at the band edges", "method": {"name": "r²SCAN with spin–orbit coupling", "program": "dft", "known_error": "In our tests on 11 semiconductors with no atom heavier than tellurium, r²SCAN's split-off energies were typically 5% under the measured ones (in Carrier and Wei, arXiv:cond-mat/0403409), while its gaps are usually too narrow, and its spin splittings have had only one test against measurement (Sakano et al., arXiv:1205.3005)."}, "notes": ["The bands, and so the gap, were made self-consistent with spin–orbit coupling, with no atom moved.", "The crystal has an inversion, which with time reversal keeps every level twofold, so no band's spins are split.", "Coordinates of k are in the reciprocal axes of the conventional cell.", "The remaining notes are on the crystal's structure and ground state.", "r²SCAN puts Cu's and Ag's filled d levels too high, so such a compound's gap is typically 0.8 to 1.5 eV too narrow, and can close."], "structure": {"cell": {"a": 10.14, "b": 4.985, "c": 10.296, "beta": 115.47}, "sites": [["Ag", "4a", 0, 0, 0], ["Ag", "8f", 0.2348, 0.4473, 0.0924], ["As", "4e", 0, 0.5202, 0.25], ["O", "8f", 0.0897, 0.3252, 0.3973], ["O", "8f", 0.1214, 0.2841, 0.7195]], "relaxed_in": "r²SCAN", "starting_structure": "a guess, made by putting other elements into another crystal's structure, and relaxing or resizing it with learned potentials"}, "values": {"r²SCAN_gap_without_the_coupling_eV": 0.37, "r²SCAN_gap_with_the_coupling_eV": 0.36, "valence_top_at": "near k = (0.01, 0.6, 0)", "conduction_bottom_at": "Γ", "valence_spin_splitting_meV": 0, "valence_spin_splitting_coefficient_α_eV_Å": 0, "conduction_spin_splitting_meV": 0, "conduction_spin_splitting_coefficient_α_eV_Å": 0}, "measured": ["Measured on Ag3AsO4 (P-43n): band gap 1.55 eV (powder, diffuse reflectance).", "Measured on Ag3AsO4 (P-43n): band gap 1.6 eV (powder)."], "ground_state": {"method": "r²SCAN", "program": "dft", "energy_above_hull_meV_per_atom": 0, "magnetic_order": "none"}, "notes_on_the_results": {"notes": ["Without the coupling, neither edge is a threefold level that lies clear of the other bands, so no split-off energy is given."]}, "run_times": {"this_property": ["r²SCAN+SOC single point with band energies (16 atoms, 64 k-points, with a search for the band edges over many further k-points): 19 s on 16 vCPUs (AMD EPYC)."]}}